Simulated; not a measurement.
{"formula": "Ca3BiP", "space_group": "P4/mbm", "property": "band gap", "method": {"name": "HSE06, without phonons or spin–orbit coupling, but for the values that name the coupling", "program": "dft", "known_error": "In our tests on 56 compounds of Tl, Pb or Bi, HSE06 without spin–orbit coupling missed the measured gap by 0.5 eV on average, and was usually too wide."}, "notes": ["The change that spin–orbit coupling makes to the gap is from HSE06 made self-consistent with it.", "The gap with the coupling is the one to compare with measurement.", "In our tests on 16 gaps under 4 eV, HSE06 with the coupling was 0.2 eV narrower than measured on average, and it can be 1 eV narrower in an ionic crystal.", "The remaining notes are on the crystal's structure and ground state.", "The ground state's two gaps alone don't show whether spin–orbit coupling has inverted the bands."], "caution": "Some of these results are doubtful; see the notes after them.", "values": {"band_gap_eV": 0.88, "gap_type": "direct", "valence_top_at": "Γ", "conduction_bottom_at": "Γ", "least_direct_gap_eV": 0.88, "band_gap_with_spin_orbit_eV": 0.52, "least_direct_gap_with_spin_orbit_eV": 0.52}, "structure": {"cell": {"a": 7.518, "c": 5.466}, "sites": [["Ca", "2a", 0, 0, 0], ["Ca", "4h", 0.1793, 0.6793, 0.5], ["Bi", "2d", 0, 0.5, 0], ["P", "2b", 0, 0, 0.5]], "relaxed_in": "r²SCAN+rVV10", "starting_structure": "a calculated one from the Alexandria database"}, "ground_state": {"method": "r²SCAN+rVV10", "program": "dft", "energy_above_hull_meV_per_atom": 25, "band_gap_eV": 0.81, "band_gap_with_spin_orbit_eV": 0.5, "magnetic_order": "none"}, "notes_on_the_results": {"notes": ["In so narrow a gap the coupling may have inverted the bands, which this calculation doesn't check.", "The remaining notes are on the crystal's structure and ground state.", "The crystal lies 25 meV per atom above another structure of this formula, one from OQMD in space group Pnma."]}, "run_times": {"this_property": ["HSE06 single point, 2 runs (10 atoms): 8 s (16 k-points) and 13 s (54 k-points) on 16 vCPUs (AMD EPYC).", "HSE06 single point with band energies (10 atoms, 36 k-points, bands at 1 k-point): 14 s on 16 vCPUs (AMD EPYC).", "HSE06+SOC single point (10 atoms, 36 k-points): 58 s on 16 vCPUs (AMD EPYC).", "Together these used 25 vCPU-minutes."]}}